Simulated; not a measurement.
{"formula": "Pb2Mn2CrO9", "space_group": "P-1", "property": "dielectric response", "method": {"name": "r²SCAN+U (U = 1.7 eV on Mn and 1 eV on Cr) finite displacements for the vibrations and the Born charges, by forces and Berry phases, and HSE06 perturbation theory for the electronic permittivity, at 0 K, in its magnetic order", "program": "dft", "known_error": "In our tests of this method on magnetic insulators in which HSE06 gave a value, most of them with a U, the electronic permittivity was typically 5% from the measured one (12 crystals, whose mean errors reached 10%), and the static one typically 7% (15, many measured at room temperature, whose mean errors reached 21%)."}, "notes": ["Perturbation theory here doesn't take r²SCAN with spin, so the electronic permittivity is HSE06's, on the same structure.", "The indices and the reflectance, at normal incidence, hold well below the gap and above the vibrations, and the polarisability is by Clausius and Mossotti's relation. A single permittivity is a mean over directions, and the single index and the reflectance follow from the mean electronic permittivity. The principal indices are listed lowest first, and the birefringence is their spread.", "Tensors have x along a and y in the plane of a and b, and a Born tensor is that of the atom at its site's listed position, with a row for each direction of the field. An element's sites are numbered in the structure's order.", "The listed frequencies are harmonic, at Γ and transverse, with each degenerate set given once. Stability away from Γ wasn't calculated.", "The values leave out spin–orbit coupling.", "The remaining notes are on the crystal's structure and ground state.", "In our tests on oxides, the gap in r²SCAN with a U missed measured ones by 0.5 eV on average, and was about as often too wide as too narrow.", "r²SCAN+U can choose the wrong magnetic order, or give one to a crystal that really has none."], "caution": "The crystal's structure or ground state is in some doubt; see the notes after the results.", "structure": {"cell": {"a": 5.018, "b": 7.582, "c": 10.391, "alpha": 91.49, "beta": 98.96, "gamma": 109.28}, "sites": [["Pb", "2i", -0.0114, 0.1072, 0.3231], ["Pb", "2i", 0.4004, 0.4626, 0.7613], ["Mn", "2i", 0.0983, 0.6955, -0.0015], ["Mn", "2i", 0.3034, 0.1055, 0.0065], ["Cr", "2i", 0.3115, 0.7348, 0.4511], ["O", "2i", 0.0509, 0.8268, 0.4353], ["O", "2i", 0.0548, 0.9066, 0.0958], ["O", "2i", 0.0792, 0.4859, 0.8963], ["O", "2i", 0.1906, 0.5146, 0.3946], ["O", "2i", 0.2412, 0.2867, 0.1091], ["O", "2i", 0.3295, 0.8904, 0.9028], ["O", "2i", 0.4528, 0.1525, 0.6347], ["O", "2i", 0.4546, 0.7618, 0.6088], ["O", "2i", 0.4677, 0.7283, 0.0897]], "relaxed_in": "r²SCAN+U (U = 1.7 eV on Mn and 1 eV on Cr)", "starting_structure": "a measured one from the Crystallography Open Database"}, "values": {"static_permittivity": 24.2, "electronic_permittivity": 5.51, "ionic_permittivity": 18.7, "refractive_index": 2.35, "principal_refractive_indices": [2.226, 2.353, 2.456], "birefringence": 0.23, "reflectance_below_the_gap": 0.162, "electronic_polarisability_Å3_per_formula_unit": 26.3, "static_permittivity_tensor": [[27.8, 1.3, -2.4], [1.3, 22.0, -1.8], [-2.4, -1.8, 22.9]], "electronic_permittivity_tensor": [[5.99, -0.11, -0.14], [-0.11, 5.56, 0.05], [-0.14, 0.05, 4.98]], "born_charges_e": [{"site": "Pb1", "mean": 3.87, "tensor": [[3.69, 0.11, -0.1], [0.24, 3.58, -0.09], [-0.03, -0.19, 4.33]]}, {"site": "Pb2", "mean": 3.55, "tensor": [[3.21, -0.1, -0.19], [-0.15, 3.2, 0.11], [-0.25, -0.18, 4.24]]}, {"site": "Mn1", "mean": 4.06, "tensor": [[4.66, -0.3, 0.57], [-0.12, 5.52, 0], [0.59, -0.07, 2.0]]}, {"site": "Mn2", "mean": 4.01, "tensor": [[5.72, 0.26, -0.81], [0.15, 4.51, 0.14], [-0.5, 0.3, 1.79]]}, {"site": "Cr", "mean": 3.19, "tensor": [[3.38, -0.26, 0.26], [-0.32, 2.94, -0.15], [-0.04, 0.41, 3.25]]}, {"site": "O1", "mean": -2.09, "tensor": [[-3.3, 1.63, -0.45], [1.23, -1.74, 0.23], [0.11, 0.07, -1.24]]}, {"site": "O2", "mean": -2.32, "tensor": [[-2.85, 0, 0.27], [0.03, -2.73, -0.29], [0.22, -0.28, -1.39]]}, {"site": "O3", "mean": -2.25, "tensor": [[-1.92, 0.07, 1.24], [0.09, -3.14, -0.12], [0.95, 0.01, -1.7]]}, {"site": "O4", "mean": -1.52, "tensor": [[-0.76, 0.19, 0.24], [-0.04, -2.77, -0.77], [0.23, -1.18, -1.04]]}, {"site": "O5", "mean": -2.36, "tensor": [[-2.67, 0.4, -0.33], [0.37, -2.22, -0.87], [-0.32, -0.65, -2.18]]}, {"site": "O6", "mean": -2.38, "tensor": [[-2.87, 0.14, -0.34], [0.14, -2.49, 0.03], [-0.36, 0.01, -1.79]]}, {"site": "O7", "mean": -1.54, "tensor": [[-1.92, -1.37, 1.01], [-0.89, -1.54, 0.59], [1.01, 0.66, -1.15]]}, {"site": "O8", "mean": -1.95, "tensor": [[-1.48, -0.14, -0.86], [-0.14, -1.0, 0.11], [-1.0, 0.19, -3.36]]}, {"site": "O9", "mean": -2.26, "tensor": [[-2.89, -0.63, -0.52], [-0.6, -2.13, 1.07], [-0.59, 0.88, -1.76]]}], "infrared_active_frequencies_cm-1": [41, 48, 55, 75, 80, 97, 102, 106, 115, 140, 166, 176, 199, 269, 319, 328, 340, 345, 361, 368, 388, 394, 398, 401, 450, 461, 470, 488, 515, 555, 559, 591, 631, 635, 659, 840, 876, 909, 953], "permittivity_that_each_adds": [2.7, 0.81, 0.61, 2.77, 2.87, 0.63, 1.88, 1.87, 0.64, 0.26, 0.05, 0.09, 0.01, 0.04, 0.04, 0.06, 0.07, 0.05, 0.02, 0.02, 0.02, 0.01, 0.35, 0.15, 0.22, 0.41, 0.61, 0.46, 0.18, 0.0, 0.11, 0.01, 0.08, 0.02, 0.23, 0.19, 0.03, 0.1, 0.07], "other_optical_frequencies_cm-1": [36, 44, 64, 71, 80, 84, 106, 118, 133, 138, 152, 160, 165, 215, 250, 252, 303, 309, 339, 350, 366, 376, 392, 401, 406, 412, 448, 464, 472, 485, 503, 519, 540, 552, 587, 615, 643, 683, 846, 855, 907, 944], "highest_polar_longitudinal_frequency_cm-1": 977}, "ground_state": {"method": "r²SCAN+U", "program": "dft", "energy_above_hull_meV_per_atom": 0, "magnetic_order": "ferromagnetic", "kind_of_order_is_decided_in_this_method": false}, "notes_on_the_results": {"notes": ["Of the 18.7 that the ions add to the mean permittivity, 2.87 comes from the vibration at 80 cm⁻¹ (kinetic energy 51% O, 30% Cr and 15% Pb), 2.77 from that at 75 cm⁻¹ (45% O, 29% Pb and 26% Cr) and 2.70 from that at 41 cm⁻¹ (77% Pb, 12% Mn and 11% O). The polar vibrations' mean frequency, weighted by what each adds and taken over inverse squares, is 72 cm⁻¹.", "The lowest optical vibration's kinetic energy is 98% Pb, and the highest one's 76% O and 24% Cr.", "The structure's symmetry forbids piezoelectricity.", "For comparison, the crystal was relaxed again and calculated wholly in PBEsol, with a U of 2.8 eV on Cr and 3.9 eV on Mn. Its volume there is 1.3% smaller. Its gap on the k-mesh is then 1.32 eV. That gives a mean electronic permittivity of 6.82 and a static one of 27.9, with the lowest vibration at 33 cm⁻¹. That relaxation, and any run in PBEsol with phonons or Berry phases, count in this record's times, but not in its values.", "The remaining notes are on the crystal's structure and ground state.", "The magnetic order is undecided, since the lowest states are too close to rank with confidence.", "The gap depends on the order: in r²SCAN+U and on the same k-points, another state, with opposed spins and no net moment, has a gap that is 0.27 eV wider."]}, "run_times": {"this_property": ["r²SCAN+U finite-difference Γ-point phonons with their ground state (28 atoms, 48 k-points, spin-polarised): 37 min on 16 vCPUs (Intel Xeon).", "r²SCAN+U single point with Berry-phase polarisation, 85 runs (28 atoms, 72 k-points, spin-polarised): 29 s to 1.8 min each on 16 vCPUs, summing to 86 min.", "HSE06 single point (28 atoms, 16 k-points, spin-polarised): 55 s on 16 vCPUs (AMD EPYC).", "HSE06 DFPT permittivity and Born charges with their ground state (28 atoms, 16 k-points, further k-points of its own for the field's response, spin-polarised): 11 min on 32 vCPUs (Intel Xeon).", "PBEsol+U single point (28 atoms, 24 k-points, spin-polarised): 19 s on 4 vCPUs (AMD EPYC).", "PBEsol+U relaxation, 2 runs (28 atoms, spin-polarised): 26 s (112 k-points, 2 steps) and 41 s (24 k-points, 9 steps) on 16 vCPUs.", "PBEsol+U single point with band energies, 2 runs (28 atoms, 112 k-points, spin-polarised): 47 s (bands at 45 k-points) and 51 s (bands at 108 k-points) on 16 vCPUs.", "PBEsol+U DFPT Γ-point phonons, permittivity and Born charges with their ground state (28 atoms, 72 k-points, further k-points of its own for the field's response, spin-polarised): 46 min on 16 vCPUs (Intel Xeon).", "PBEsol+U DFPT Γ-point phonons with their ground state (28 atoms, 264 k-points, spin-polarised): 71 min on 16 vCPUs (Intel Xeon).", "Together these used 71 vCPU-hours."]}}